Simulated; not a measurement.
{"formula": "Ba3Ir(CN)3", "space_group": "P6_3/m", "property": "point defect", "of": {"defect": "C vacancy"}, "method": {"name": "r²SCAN supercell at one k-point, searched from several starting structures in PBEsol, corrected for its size, and set against HSE06's band edges", "program": "VASP 6.6.1, with our DFT code for the band edges and the permittivity, and pydefect 0.10.1 for the correction", "known_error": "This sort of defect wasn't checked systematically, but donors' levels deeper than 0.1 eV were 0.4 eV from measured ones on average, and anion vacancies' 0.6 eV; formation energies were 0.5 eV off for Schottky and Frenkel pairs, nearly all in halides, and a like calculation of neutral oxygen vacancies was 0.8 eV off."}, "notes": ["Charges from +2 to −2 were calculated, in a supercell of 60 atoms whose images lie 10.9 Å apart. There, at one mean-value k-point, away from Γ, VASP relaxed nine defect structures with PBEsol, and then, with r²SCAN, the best at each charge that the defect held. A relaxation stops, often at its first step in the second functional, once it is predicted to gain under 4 meV more in the first or 8 meV in the second, and that gain is counted. One that runs out of steps may have up to 50 meV left. The size correction (after Kumagai and Oba) uses a static permittivity of 11.6 to 14.3 by axis.", "N₂ is taken as no richer than at 1000 K and 1 bar, and all else is at 0 K."], "caution": "Some of these results are doubtful; see the notes after them.", "values": {"host_band_gap_eV": 1.14, "stable_charges": [1, 0, -1, -2], "transition_levels": [{"charges": "+1/0", "above_valence_band_eV": 0.11, "below_conduction_band_eV": 1.02}, {"charges": "0/-1", "above_valence_band_eV": 0.64, "below_conduction_band_eV": 0.49}, {"charges": "-1/-2", "above_valence_band_eV": 1.05, "below_conduction_band_eV": 0.08}], "formation_energy_with_fermi_level_at_valence_band_top_eV": {"+2": 0.99, "+1": 0.91, "0": 1.03, "-1": 1.67, "-2": 2.73}, "formation_energy_with_fermi_level_in_mid_gap_eV": 1.03, "growth_for_these_energies": {"favours_the_defect": "most", "chemical_potentials_from_elements_at_0_K_eV": {"C": -0.81}, "in_equilibrium_with": ["solid BaCN₂ from our own calculations", "solid Ba₂IrN from Alexandria"]}, "opposite_growth": {"chemical_potentials_from_elements_at_0_K_eV": {"C": 0.0}, "in_equilibrium_with": ["elemental C"], "adds_to_formation_energy_eV": 0.82}, "unpaired_electrons": {"+1": 1, "0": 0, "-1": 1, "-2": 0}, "capture_of_a_carrier": {"charge_before": -1, "captures": "hole", "zero_phonon_line_eV": 0.64, "relaxation_energy_eV": 0.33, "mean_phonon_energy_meV": 56, "huang_rhys_factor": null, "classical_barrier_to_nonradiative_capture_eV": 0.08, "emission_peak_if_radiative_eV": null, "emission_width_at_300_K_eV": null}}, "structure": {"cell": {"a": 9.267, "c": 5.793}, "sites": [["Ba", "6h", 0.3757, 0.0715, 0.25], ["Ir", "2c", "1/3", "2/3", 0.25], ["C", "6h", 0.1477, 0.6994, 0.25], ["N", "6h", 0.0303, 0.7262, 0.25]], "relaxed_in": "r²SCAN", "starting_structure": "a calculated one from the Materials Project"}, "ground_state": {"method": "r²SCAN", "program": "our DFT code", "energy_above_hull_meV_per_atom": 0, "magnetic_order": "none"}, "notes_on_the_results": {"notes": ["Aligned by the mean electrostatic potential, HSE06's valence-band top lies 0.20 eV below r²SCAN's, and its conduction-band bottom 0.24 eV above r²SCAN's, whose gap is 0.69 eV with the supercell's settings. These values leave out spin–orbit coupling, which hardly changes the ground state's gap. Unless it is said below, a deep level stays put while those edges move, so its depth changes by that edge's shift.", "At a charge of 0, one N atom nearby moves 1.0 Å, into the empty site, and then has 1 Ir at 2.01 Å. At a charge of −1, with one unpaired electron and 56% of the atoms' spin on one Ir and one N, its nearest N (at first 1.23 Å away) moves about 0.75 Å inwards. At a charge of +1, with one unpaired electron and 70% of the atoms' spin on one Ir and one N, one N atom nearby moves 1.0 Å, into the empty site, and then has 1 Ir at 1.91 Å. At a charge of −2, its nearest N (at first 1.23 Å away) moves about 0.6 Å inwards.", "At a charge of −1 the defect can capture a hole from the valence-band top, which frees 0.64 eV. The atoms then move, by 3.3 amu^½ Å in mass-weighted distance, and give 0.33 eV to phonons, so the emission peaks at 0.31 eV. Of that relaxation, 0.16 eV is the correction for the cell's size, mostly for the ions' polarisation beyond it. The motion and its forces are only those within the cell. By the forces that set off that motion, the phonons' mean energy is 56 meV, and so the Huang–Rhys factor is 5.9. That makes the band 0.32 eV wide at half its height in the cold, and 0.36 eV at 300 K. The two states' parabolas cross 0.08 eV up, which is the classical barrier to capture without light. Any error in HSE06's gap passes into these energies. Stiff modes rule the phonons' mean energy, and far softer ones the atoms' motion, so that Huang–Rhys factor can't be trusted. By these energies so much of what the capture frees goes to phonons that it would hardly give light, so its peak and width are only for information. In our tests in GaN, this method's emission peaks were 0.15 to 0.9 eV too low.", "That near the conduction-band bottom, and at so high a charge, (−1/−2) may not lie in the gap at all, given the error of the correction for the cell's size.", "At a charge of +2, where it isn't stable, the last carriers may be the band's own, which only so small a cell holds near the defect. The level (+1/0) lies inside r²SCAN's own valence band, and would leave the gap if it moved with that edge to HSE06's. The level (−1/−2) lies inside r²SCAN's own conduction band, and would leave the gap if it moved with that edge to HSE06's. The level (+1/0) lies so near the valence-band top that the charge +1 may not be stable. Only the nearest neighbours are listed, so longer bonds may be left out.", "The remaining notes are on the crystal's structure and ground state.", "At its size, the gap in r²SCAN is typically 20 to 40% too narrow, by our tests, and can be under half the real one."]}, "run_times": {"this_property": ["Our DFT code, r²SCAN single point (20 atoms, 36 k-points): 18 s on 4 vCPUs (AMD EPYC).", "Our DFT code, HSE06 single point with band energies (20 atoms, 45 k-points, bands at 2 k-points): 2.6 min on 16 vCPUs (AMD EPYC).", "Our DFT code, HSE06 single point (20 atoms, 45 k-points): 1.8 min on 16 vCPUs (AMD EPYC).", "Our DFT code, r²SCAN single point with band energies (20 atoms, 80 k-points, bands at 4 k-points): 19 s on 4 vCPUs (AMD EPYC).", "Our DFT code, r²SCAN DFPT Γ-point phonons, permittivity and Born charges with their ground state (20 atoms, 96 k-points, further k-points of its own for the field's response): 99 s on 16 vCPUs (AMD EPYC).", "pydefect, finite-size charge corrections, 14 runs: 2 to 4 s each on 4 vCPUs, summing to 33 s.", "Its runs, timed or not, include those on the perfect crystal, and any on an element, but not those behind its hull of competing phases."]}}